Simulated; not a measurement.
{"formula": "Nb3V3Sn2", "space_group": "Pmm2", "property": "Bader charges", "method": {"name": "r²SCAN, with Bader's analysis of the density", "program": "our DFT code", "known_error": "In our tests on over 100 crystals, our DFT code's and VASP's mean charges of an element differed by 0.01 e in the median, and by about 0.3 e at most, in perchlorates, where our DFT code's match a calculation with all the electrons."}, "notes": ["Sites are numbered by element in the order of the structure's list, and are given only where an element's atoms differ by 0.05 e or more.", "A range is over the atoms of one site, which the magnetic order or its distortion makes unlike.", "A Bader charge is not an oxidation state: in a salt it's usually smaller, and in an alloy it also counts how the atoms share the space.", "Our own script averages the atoms' charges, and gives any maximum of the density on a bond between two like atoms of a non-metal or metalloid to those atoms.", "Electrons between the atoms, as in an electride, count as an atom's unless the density has a maximum there.", "The values leave out spin–orbit coupling.", "The remaining notes are on the crystal's structure and ground state.", "r²SCAN can give a metal moments that are too large, or that the real one lacks, and can choose the wrong order."], "caution": "The crystal's structure or ground state is in some doubt; see the notes after the results.", "structure": {"cell": {"a": 5.161, "b": 5.106, "c": 5.203}, "sites": [["Nb", "1a", 0, 0, 0], ["Nb", "2h", 0.5, 0.2496, 0.2502], ["V", "1a", 0, 0, 0.5131], ["V", "2f", 0.2378, 0.5, 0.7689], ["Sn", "1b", 0, 0.5, 0.2719], ["Sn", "1c", 0.5, 0, 0.7485]], "relaxed_in": "r²SCAN", "starting_structure": "a calculated one from the Open Quantum Materials Database"}, "values": {"mean_charges_e": {"Nb": 0.27, "V": 0.44, "Sn": -1.07}, "charges_of_unlike_sites_e": {"Nb1": 0.24, "Nb2": 0.28, "V1": 0.52, "V2": 0.41, "Sn1": {"from": -1.1, "to": -1.03}, "Sn2": -1.07}, "mean_basin_volumes_Å3": {"Nb": 17.2, "V": 13.5, "Sn": 22.5}}, "ground_state": {"method": "r²SCAN", "program": "our DFT code", "energy_above_hull_meV_per_atom": 66, "magnetic_order": "ferrimagnetic", "kind_of_order_is_decided_in_this_method": false}, "notes_on_the_results": {"notes": ["The remaining notes are on the crystal's structure and ground state.", "In its magnetic order, a distortion shifts atoms by up to 0.09 Å, which is averaged out in the structure that is given."]}, "run_times": {"this_property": ["Our DFT code, r²SCAN single point with Bader charges (32 atoms, 192 k-points, spin-polarised): 11 min on 16 vCPUs (Intel Xeon)."]}}